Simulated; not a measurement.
{"formula": "Ba2ScRhO6", "space_group": "Fm-3m", "property": "magnetic ordering temperature, exchange couplings and magnons", "method": {"name": "r²SCAN linear response, with a classical Monte Carlo", "program": "The DFT code and UppASD 6.0.2"}, "notes": ["These values belong to the calculated collinear order, which may well not be the real one, and another order would have others.", "The spins are turned slightly, with all the electrons free to relax, and the energy is mapped on E = −Σ J e·e over pairs of unit vectors, so a positive J favours parallel spins.", "The Curie–Weiss temperature is much rougher than an ordering temperature, and can have the wrong sign where couplings compete.", "A coupling's neighbours are the number of such pairs that an atom of its first site has, on average.", "The remaining notes are on the crystal's structure and ground state.", "Without a U, r²SCAN can turn an insulating oxide or halide with moments into a metal.", "r²SCAN can give a metal moments that are too large, or that the real one lacks, and can choose the wrong order."], "caution": "Some of these results are doubtful; see the notes after them.", "values": {"curie_temperature_K": 251, "mean_field_temperature_K": 331, "curie_weiss_temperature_K": 331, "model_keeps_the_order": true, "magnon_bandwidth_meV": 123, "spin_wave_stiffness_meV_Å2": 383, "exchange_stiffness_pJ_per_m": 2.3, "mean_spins_with_what_they_induce_μB": {"Rh": 2.0}, "chief_couplings": [{"pair": "Rh–Rh", "distance_Å": 5.75, "neighbours": 12, "J_meV": 8.0}, {"pair": "Rh–Rh", "distance_Å": 8.13, "neighbours": 6, "J_meV": -1.1}, {"pair": "Rh–Rh", "distance_Å": 9.95, "neighbours": 24, "J_meV": -0.15}]}, "structure": {"cell": {"a": 8.126}, "sites": [["Ba", "8c", 0.25, 0.25, 0.25], ["Sc", "4a", 0, 0, 0], ["Rh", "4b", 0.5, 0.5, 0.5], ["O", "24e", 0.2579, 0, 0]], "relaxed_in": "r²SCAN", "starting_structure": "a calculated one from the Alexandria database"}, "ground_state": {"method": "r²SCAN", "program": "dft", "energy_above_hull_meV_per_atom": 0, "magnetic_order": "ferromagnetic"}, "notes_on_the_results": {"notes": ["An oxide or a halide without a gap is often a false metal, whose couplings can be far from the real crystal's.", "In this calculation it is a metal. The moment on O (0.16 μB) counts as induced, and not as a spin. Induced moments are by Hirshfeld's partitioning.", "All of one atom's couplings add up to: Rh +85.5 meV. The model fades them out between 12 and 24 Å, and each sum is of the faded ones, though the chief couplings are given whole.", "In the model this order is stable against every small turn, so no spiral, canting or other order lies lower.", "The magnons are from linear spin-wave theory without anisotropy. The higher magnons would be broadened by the electrons' spin flips.", "The response is on a k-mesh of 729 points, with a smearing of 0.1 eV.", "A metal's distant couplings converge slowly. In our test on 142 metals of up to 16 atoms, by the force theorem, a k-mesh 1.5 times as fine, with the couplings faded out by 36 Å, changed the mean-field temperature by a median 1%. It changed those stiffnesses and magnon speeds that we would give as values by a median 3%, and one in ten by over 14%, and it reversed the order's stability against small turns in 9 of the metals.", "The remaining notes are on the crystal's structure and ground state.", "The Rh ions lie on a symmetry axis and, by a rough count from the net moment, may have their d level partly filled. Uniform strains that split it led to no clearly lower state, but no run started from a Jahn–Teller distortion that alternates from ion to ion. So r²SCAN could have missed a gap that needs such a distortion, or an order of the orbitals or charges.", "The ground state leaves out spin–orbit coupling, which is strong on Rh, and can change or remove the moments, and with them the order and any gap."]}, "run_times": {"this_property": ["r²SCAN single point (10 atoms, 5×5×5 k-mesh, spin-polarised, light settings): 8 s on 4 vCPUs (AMD EPYC).", "r²SCAN single point with exchange couplings (10 atoms, 9×9×9 k-mesh, spin-polarised): 2.8 min on 4 vCPUs (Intel Xeon).", "UppASD, classical Heisenberg Monte Carlo temperature scan with the model's ground state and spin waves (1 spin and 214 couplings per cell, supercells of some thousands of spins): 3.3 min on 2 vCPUs (AMD EPYC).", "Together these used 18 vCPU-minutes."]}}